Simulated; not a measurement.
{"formula": "Ra2CrNpO6", "space_group": "Fm-3m", "property": "relaxed structure and formation energy", "method": {"name": "r²SCAN+U (U = 1 eV on Cr and 1 eV on Np)", "program": "dft", "known_error": "On 18 oxides and halides of Np and Pu in our tests, each left out of the fit of its elements' energies, it missed measured formation enthalpies by 0.04 eV per atom on average, but, partly against estimated enthalpies, it put some halides 0.05 to 0.27 too low."}, "notes": ["DFT took every step of the relaxation. No distortion of lower symmetry was looked for, except any that an order of spins or orbitals brings, so the crystal may be unstable against one.", "The values with spin–orbit coupling rest on a further run, with no atom moved and the spins started along c. All the others leave it out.", "The hull is built from a list of measured and predicted phases of these elements, in the same method. Most of those were relaxed by a learned potential and then loosely by DFT, which in a few left the potential's cell as it was.", "The energies of the metals with a U, and of O₂, F₂ and Cl₂, each have a shift that is fitted to measured formation enthalpies.", "The formation energy is relative to bcc Ra, Cr's fitted energy, Np's fitted energy and O₂'s fitted energy.", "Our list of phases has no other structure of this formula, so none was compared.", "Nearly all the compounds of Ra from which the hull is built are copies of like elements' compounds, so a missing competing phase is likelier than usual.", "The moments on neptunium are the spins alone, without the orbital moment, which opposes the spin and is usually as large or larger. The real moments on neptunium, and their order, may be quite different, or they may vanish.", "Radium and neptunium have no stable isotopes, so this crystal is radioactive.", "The formation energy isn't corrected for spin–orbit coupling.", "In our tests on oxides, the gap in r²SCAN with a U missed measured ones by 0.5 eV on average, and was about as often too wide as too narrow.", "With spin–orbit coupling a gap in r²SCAN+U is usually too narrow, so it needn't be nearer the real one than the gap without.", "r²SCAN+U can choose the wrong magnetic order, or give one to a crystal that really has none."], "caution": "Some of these results are doubtful; see the notes after them.", "values": {"formation_energy_eV_per_atom": -3.01, "energy_above_hull_meV_per_atom": 0, "band_gap_eV": 1.34, "gap_is_direct": true, "least_direct_gap_eV": 1.34, "density_g_per_cm3": 9.38, "volume_Å3_per_atom": 14.82, "magnetic_order": "ferrimagnetic", "kind_of_order_is_decided_in_this_method": true, "net_moment_μB_per_formula_unit": 1.0, "band_gap_with_spin_orbit_eV": 1.13, "dimensions_of_bonding": 3, "is_polar": false, "nearest_neighbours_Å": {"Cr–O": 2.05, "Np–O": 2.15, "Ra–O": 2.97}, "neighbours": {"Ra": "12 O at 2.97 Å [RaO₁₂ cuboctahedron]", "Cr": "6 O at 2.05 Å [CrO₆ octahedron]", "Np": "6 O at 2.15 Å [NpO₆ octahedron]", "O": "1 Cr at 2.05 Å, 1 Np at 2.15 Å and 4 Ra at 2.97 Å"}, "shortest_distances_of_other_pairs_Å": {"Ra–Cr": 3.64, "Ra–Np": 3.64}, "lowest_mixture_of_other_formulas": [{"formula": "RaNpO3", "space_group": "Pnma", "share_of_atoms": 0.5, "formation_energy_eV_per_atom": -3.384, "structure_is_by_analogy": true}, {"formula": "Ra3Cr2O8", "space_group": "Cm", "share_of_atoms": 0.325, "formation_energy_eV_per_atom": -2.617, "structure_is_by_analogy": true}, {"formula": "RaCr2O4", "space_group": "Pmmn", "share_of_atoms": 0.175, "formation_energy_eV_per_atom": -2.54, "structure_is_by_analogy": true}], "energy_above_that_mixture_meV_per_atom": -22}, "structure": {"cell": {"a": 8.401}, "sites": [["Ra", "8c", 0.25, 0.25, 0.25], ["Cr", "4a", 0, 0, 0], ["Np", "4b", 0.5, 0.5, 0.5], ["O", "24e", 0.2435, 0, 0]], "relaxed_in": "r²SCAN+U (U = 1 eV on Cr and 1 eV on Np)", "before_relaxation": {"source": "a guess, made by putting other elements into another crystal's structure, with its cell estimated from like compounds, by learned potentials and a fit to DFT's volumes", "space_group": "Fm-3m", "cell": {"a": 8.399}, "sites": [["Ra", "8c", 0.25, 0.25, 0.25], ["Cr", "4a", 0, 0, 0], ["Np", "4b", 0.5, 0.5, 0.5], ["O", "24e", 0.2425, 0, 0]]}}, "notes_on_the_results": {"notes": ["Through its 12 O, Ra shares faces with 6 Ra, 4 Cr and 4 Np, and corners with 12 Ra. Through its 6 O, Cr shares faces with 8 Ra, and corners with 6 Np. Through its 6 O, Np shares faces with 8 Ra, and corners with 6 Cr.", "The relaxed crystal is itself among the listed phases, one built by analogy with a form of Ba₂CrUO₆.", "An order of the f orbitals strains the crystal by up to 0.4%, which is averaged out in the structure that is given.", "Occupations of the d and f shells' natural orbitals, out of 1 for each spin, with U = 1 eV on Cr and 1 eV on Np: Cr, majority 0.98 × 3, 0.31 × 2 and minority 0.23 × 2, 0.09 × 3; Np, majority 1.00, 0.99, 0.27 × 2, 0.18, 0.11 × 2 and minority 0.17 × 3, 0.11 × 2, 0.07, 0.00. These 5f orbitals are found without spin–orbit coupling, which would mix them, so the real states are combinations of them.", "The electrons with a U may settle in several states, and this is the lowest that a search found in this cell. The orbitals with a U have less symmetry than the starting structure, and the atoms were free to follow.", "The band gap is direct, at L. Both edges of the gap belong to the minority spin."]}, "run_times": {"relaxation_and_ground_state": ["r²SCAN+U single point, 18 runs: from 13 s (10 atoms, 50 k-points, light settings) to 82 s (20 atoms, 32 k-points, spin-polarised, light settings) on 4 vCPUs (Intel Xeon), summing to 11 min.", "r²SCAN+U search for the lowest filling of the orbitals, 3 runs (10 atoms, 16 k-points, spin-polarised, light settings): 13 s to 4.4 min each on 4 vCPUs (Intel Xeon), summing to 5.9 min.", "r²SCAN+U relaxation, 4 runs (10 atoms, 4×4×4 k-mesh, spin-polarised): from 73 s (4 steps) to 4.2 min (7 steps) on 4 vCPUs (Intel Xeon), summing to 9.2 min.", "r²SCAN+U relaxation, 3 runs (spin-polarised): from 31 s (10 atoms, 320 k-points, 2 steps) to 2.0 min (20 atoms, 36 k-points, 10 steps) on 16 vCPUs (Intel Xeon), summing to 3.1 min.", "r²SCAN+U single point with band energies (10 atoms, 320 k-points, bands at 62 k-points, spin-polarised): 21 s on 16 vCPUs (Intel Xeon).", "r²SCAN+U single point with band energies, 3 runs (10 atoms, spin-polarised): from 37 s (50 k-points, bands at 12 k-points) to 67 s (320 k-points, bands at 12 k-points) on 4 vCPUs (Intel Xeon), summing to 2.8 min.", "r²SCAN+U+SOC single point with band energies (10 atoms, 50 k-points, bands at 12 k-points): 4.2 min on 4 vCPUs (Intel Xeon).", "r²SCAN+U+SOC single point with band energies (10 atoms, 50 k-points, with a search for the band edges over many further k-points): 3.1 min on 16 vCPUs (Intel Xeon).", "Together these used 4.0 vCPU-hours."]}}